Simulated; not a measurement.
{"formula": "BiScO3", "space_group": "R3m", "property": "lattice thermal conductivity", "of": {"temperature_K": 300}, "method": {"name": "harmonic phonons by finite displacements in r²SCAN", "program": "Our DFT code for the forces and phonopy 4.13 for the interpolation, with our own scripts for the force constants and sums", "known_error": "In our tests of r²SCAN, 11 of 136 crystals with a measured structure had an imaginary mode, and in 7 crystals whose lowest mode was at 20i to 73i cm⁻¹, VASP's lay within 9 cm⁻¹ of it."}, "notes": ["Wavevectors q are in the reciprocal axes of the conventional cell.", "The vibrations are calculated without spin–orbit coupling, which can shift them with such heavy atoms.", "The remaining notes are on the crystal's structure and ground state.", "With spin–orbit coupling a gap in r²SCAN is usually too narrow, so it needn't be nearer the real one than the gap without."], "caution": "Some of these results are doubtful; see the notes after them.", "values": {"conductivity_W_per_m_K": null}, "structure": {"cell": {"a": 5.847, "c": 7.436}, "sites": [["Bi", "3a", 0, 0, 0], ["Sc", "3a", 0, 0, 0.4091], ["O", "9b", 0.1545, 0.8455, 0.198]], "relaxed_in": "r²SCAN", "starting_structure": "a calculated one from the Open Quantum Materials Database"}, "ground_state": {"method": "r²SCAN", "program": "our DFT code", "energy_above_hull_meV_per_atom": 47, "magnetic_order": "none"}, "notes_on_the_results": {"notes": ["No conductivity was calculated, since the Boltzmann equation needs every phonon to be real.", "There are imaginary modes at 2 of the 8 wavevectors that were calculated. The lowest calculated mode is 97i cm⁻¹ at q = (0, 0, 3/2). It has 100% of its kinetic energy on O, and moves the atoms mostly perpendicular to c. O moves furthest. So the crystal would distort at 0 K, unless zero-point motion prevents it. Heat can make such a structure stable, which harmonic phonons can't show.", "The remaining notes are on the crystal's structure and ground state.", "Another structure of this formula, one from the Materials Project in space group C2/c, lies 22 meV per atom below the crystal.", "Without spin–orbit coupling, a wide gap in r²SCAN of an oxide of Bi is typically within about 10% of the measured edge of absorption."]}, "run_times": {"this_property": ["Our DFT code, r²SCAN single point, 31 runs: from 8 s (5 atoms, 256 k-points) to 49 s (10 atoms, 128 k-points) on 4 vCPUs, summing to 9.3 min.", "Our DFT code, r²SCAN single point, 34 runs (20 atoms, 64 k-points): 7 to 22 s each on 16 vCPUs, summing to 6.3 min.", "Our DFT code, r²SCAN DFPT permittivity and Born charges with their ground state (5 atoms, 128 k-points, further k-points of its own for the field's response): 16 s on 4 vCPUs (Intel Xeon).", "phonopy, phonon spectrum and thermal properties from given force constants (5 atoms): 2 s on 4 vCPUs (Intel Xeon).", "phonopy, phonon density of states from given force constants (5 atoms): 2 s on 4 vCPUs (Intel Xeon).", "Together these used 2.3 vCPU-hours."]}}